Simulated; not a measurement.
{"formula": "Co2SnGe", "space_group": "P2_1/c", "property": "electric field gradients and quadrupole couplings", "method": {"name": "r²SCAN", "program": "dft", "known_error": "In our tests on 74 crystals, 83 quadrupole couplings of various elements lay typically 10% from the measured ones, and within 25% four times in five, though small ones can be far off."}, "notes": ["The gradients are for atoms at rest. Vzz is the tensor's principal value of largest size. A coupling is the size of eQVzz/h, for the isotope's tabulated quadrupole moment Q (Stone, IAEA, INDC(NDS)-0833, 2021). A site's number counts its element's sites in the structure's order.", "Spin–orbit coupling is left out, which can move the gradients at and beside Sn. In our tests it moved some heavy elements' by next to nothing, and Bi's in Bi₂Se₃ by over half.", "The remaining notes are on the crystal's structure and ground state.", "r²SCAN puts the magnetic metals Cr, Fe and Co too low in energy beside many of their compounds, so one that has been made can seem unstable, most of all where that element is among its competing phases. r²SCAN puts grey tin, the reference for Sn, about 0.1 eV per atom too far below white tin, the metal (against the real difference in Mehl et al., arXiv:2010.07168). So a metal's formation energy can be about 0.1 eV too high for each Sn atom, as our fit to measured intermetallics also finds, with a wide scatter. That changes its energy above the hull only where elemental Sn is a competing phase."], "caution": "Some of these results are doubtful; see the notes after them.", "structure": {"cell": {"a": 6.924, "b": 6.291, "c": 5.351, "beta": 90.16}, "sites": [["Co", "4e", 0.0904, 0.2119, 0.0047], ["Co", "4e", 0.3279, 0.7242, 0.4915], ["Sn", "4e", 0.3805, 0.0979, 0.278], ["Ge", "4e", 0.1183, 0.5525, 0.2041]], "relaxed_in": "r²SCAN", "starting_structure": "a calculated one from the Alexandria database"}, "values": {"sites": {"Co1": {"Vzz_1e21_V_per_m2": 1.98, "asymmetry": 0.93, "Vzz_axis": "at 70° to its shortest bond (to Ge)", "isotope": "59Co", "quadrupole_coupling_size_MHz": 20.1, "highest_NQR_line_MHz": 3.91}, "Co2": {"Vzz_1e21_V_per_m2": -1.69, "asymmetry": 0.52, "Vzz_axis": "at 61° to its shortest bond (to Ge)", "isotope": "59Co", "quadrupole_coupling_size_MHz": 17.1, "highest_NQR_line_MHz": 3.56}, "Sn": {"Vzz_1e21_V_per_m2": -9.2, "asymmetry": 0.69}, "Ge": {"Vzz_1e21_V_per_m2": -7.37, "asymmetry": 0.77, "isotope": "73Ge", "quadrupole_coupling_size_MHz": 34.9, "highest_NQR_line_MHz": 5.54}}}, "ground_state": {"method": "r²SCAN", "program": "dft", "energy_above_hull_meV_per_atom": 98, "magnetic_order": "none"}, "notes_on_the_results": {"notes": ["By Löwdin's projections, Co1's d orbitals hold 8.04 electrons, and dxy + dx²−y² − (dxz + dyz)/2 − dz² is −0.05, with z along the axis of Vzz; Co2's d orbitals hold 8.06 electrons, and dxy + dx²−y² − (dxz + dyz)/2 − dz² is +0.11, with z along the axis of Vzz. These counts move charge from anions to cations, so they compare only between sites with like neighbours, and to about 0.03 electron. A positive imbalance makes Vzz more positive, but uneven p orbitals, which aren't counted, often outweigh it.", "At Sn and Ge, a coarser mesh of k-points may change the gradient by up to a quarter, or by 0.04 × 10²¹ V/m² where it is small.", "Where the asymmetry is near 1, Vzz's sign and axis say little."]}, "run_times": {"this_property": ["r²SCAN single point with electric field gradients, 2 runs (16 atoms): 26 s (420 k-points) and 55 s (800 k-points) on 16 vCPUs (AMD EPYC).", "r²SCAN single point (16 atoms, 420 k-points): 42 s on 16 vCPUs (AMD EPYC).", "Together these used 33 vCPU-minutes."]}}